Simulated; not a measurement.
{"material": "amorphous Mg₀.₅Si₀.₅O₁.₂₉N₀.₁₄ on GaN", "family": "amorphous insulators on GaN and silicon carbide", "design": {"channel": "GaN", "host": "Mg", "guest": "Si", "share": 0.5, "nitrogen": 0.1}, "what": "one periodic stack of amorphous Mg₀.₅Si₀.₅O₁.₂₉N₀.₁₄ and GaN(0001), with two interfaces", "formula": "Ga120Mg27H18N128O78Si27", "method": "Quenched from the melt with the learned potential PET-MAD, and partly relaxed in r²SCAN with the channel's inner planes held. The barriers use this stack's line-up, HSE06 edges for the channel, and dielectric-dependent PBE0 edges for the vibrating glass. The channel is two mirrored halves, whose backs are capped with hydrogen and face each other across a gap.", "check_against_measurements": {"summary": "Barriers for holes were compared with 18 photoemission values from three groups, mostly of simple oxides on GaN. A change of insulator within one group's values was 0.63 eV off, against 1.03 eV for predicting no change, but among the metal oxides alone it was hardly better than predicting no change. Barriers for electrons failed the same check (1.6 eV off, no better than no change), and oxynitrides, the interface's own dipole and the other properties are unchecked.", "properties": {"barrier for holes": {"bar": "missed, with an error in a change of 0.63 eV, where 0.5 was allowed and predicting no change gives 1.03", "least_change_taken_as_resolved": "0.65 eV"}}, "failed": {"barrier for electrons": "an error in a change of 1.63 eV, against a bar of 0.50 and 1.60 for predicting no change"}}, "known_limit": "Against 12 measured cases on GaN and SiC, ten of this method's conduction edges were within about 0.8 eV, as often high as low. MgO's was about 3 eV too low, and that of an oxide of Al and Ti 1.5 eV too high. So a change in the barrier for electrons between insulators was no better than predicting none.", "caveats": ["By our own rule, a cell is partly crystallised if its cations' strongest Bragg peak is over half a perfect crystal's. Glassy ones have 0.15 to 0.4 of it, and some lie between.", "The hybrid's gaps of these glasses can miss those of real films by about 2 eV either way. Silica's is 9.9 eV against a measured 8.9 (Afanas'ev and Stesmans, 2000), and MgO's barriers on GaN are 2.3 eV for holes and 0.1 for electrons, against a measured 1.2 and 2.8 (Supardan and colleagues, 2019)."], "why_null": "On GaN, this method put the conduction edge about 3 eV too low for MgO, and 1.5 eV too high for an oxide of Al and Ti, so it gives no barrier for electrons for insulators like those.", "against_photoemission": "This very pair wasn't compared. In the check's MgO on GaN, the insulator's conduction edge over the channel's valence edge is 2.91 eV below one group's measured value, and the barrier for holes is 1.12 eV above one group's measured value. In the check's SiO₂ on GaN, the barrier for holes is within 0.1 eV of the median of 2 series of measurements (whose values span 1.2 eV). Nitrogen moves the valence edge, and this design may miss by another amount.", "quench_ps": 13.8, "partly_crystallised": false, "strongest_bragg_peak_of_the_cations": 0.25, "barriers_ev": {"electrons": null, "holes": 0.669}, "r2scan_gap_at_one_k_point_ev": 1.58, "largest_force_left_ev_angstrom": 0.077, "structure_from_learned_potential": {"lattice_angstrom": [[9.567, 5.524, 0.0], [-9.567, 5.524, 0.0], [0.0, 0.0, 47.44]], "sites_fractional": [["Ga", 0.9973, 0.5084, 0.5937], ["Ga", 0.1705, 0.8365, 0.5899], ["Ga", 0.9965, 0.9976, 0.5924], ["Ga", 0.16, 0.3323, 0.5907], ["Ga", 0.3344, 0.6625, 0.5916], ["Ga", 0.3344, 0.1681, 0.5886], ["Ga", 0.4961, 0.4925, 0.5914], ["Ga", 0.6649, 0.8333, 0.5867], ["Ga", 0.5005, 0.0018, 0.5909], ["Ga", 0.6785, 0.33, 0.5926], ["Ga", 0.8281, 0.6654, 0.59], ["Ga", 0.8279, 0.1647, 0.5945], ["N", 0.1692, 0.6671, 0.5785], ["N", 0.3349, 0.0021, 0.5763], ["N", 0.1634, 0.1652, 0.5784], ["N", 0.3305, 0.495, 0.5777], ["N", 0.4954, 0.8326, 0.5778], ["N", 0.5081, 0.3315, 0.5786], ["N", 0.661, 0.6616, 0.5769], ["N", 0.8355, 0.0026, 0.577], ["N", 0.6667, 0.1624, 0.5774], ["N", 0.8328, 0.5019, 0.5776], ["N", 0.9993, 0.8322, 0.5788], ["N", 0.9938, 0.3365, 0.5803], ["Ga", 0.1668, 0.6661, 0.5371], ["Ga", 0.334, 0.0002, 0.5358], ["Ga", 0.1655, 0.1661, 0.5367], ["Ga", 0.3331, 0.4995, 0.5366], ["Ga", 0.4984, 0.8334, 0.5363], ["Ga", 0.5024, 0.3336, 0.5369], ["Ga", 0.6659, 0.6652, 0.536], ["Ga", 0.8347, 0.0019, 0.5364], ["Ga", 0.6671, 0.1661, 0.5367], ["Ga", 0.8334, 0.4997, 0.5367], ["Ga", 1.0, 0.8336, 0.5369], ["Ga", 0.998, 0.3336, 0.5378], ["N", 0.0, 0.5, 0.5232], ["N", 0.1667, 0.8333, 0.5232], ["N", 0.0, 0.0, 0.5232], ["N", 0.1667, 0.3333, 0.5232], ["N", 0.3333, 0.6667, 0.5232], ["N", 0.3333, 0.1667, 0.5232], ["N", 0.5, 0.5, 0.5232], ["N", 0.6667, 0.8333, 0.5232], ["N", 0.5, 0.0, 0.5232], ["N", 0.6667, 0.3333, 0.5232], ["N", 0.8333, 0.6667, 0.5232], ["N", 0.8333, 0.1667, 0.5232], ["Ga", 0.0, 0.5, 0.4819], ["Ga", 0.1667, 0.8333, 0.4819], ["Ga", 0.0, 0.0, 0.4819], ["Ga", 0.1667, 0.3333, 0.4819], ["Ga", 0.3333, 0.6667, 0.4819], ["Ga", 0.3333, 0.1667, 0.4819], ["Ga", 0.5, 0.5, 0.4819], ["Ga", 0.6667, 0.8333, 0.4819], ["Ga", 0.5, 0.0, 0.4819], ["Ga", 0.6667, 0.3333, 0.4819], ["Ga", 0.8333, 0.6667, 0.4819], ["Ga", 0.8333, 0.1667, 0.4819], ["N", 0.1667, 0.6667, 0.4685], ["N", 0.3333, 1.0, 0.4685], ["N", 0.1667, 0.1667, 0.4685], ["N", 0.3333, 0.5, 0.4685], ["N", 0.5, 0.8333, 0.4685], ["N", 0.5, 0.3333, 0.4685], ["N", 0.6667, 0.6667, 0.4685], ["N", 0.8333, 1.0, 0.4685], ["N", 0.6667, 0.1667, 0.4685], ["N", 0.8333, 0.5, 0.4685], ["N", 0.0, 0.8333, 0.4685], ["N", 1.0, 0.3333, 0.4685], ["Ga", 0.1667, 0.6667, 0.4272], ["Ga", 0.3333, 1.0, 0.4272], ["Ga", 0.1667, 0.1667, 0.4272], ["Ga", 0.3333, 0.5, 0.4272], ["Ga", 0.5, 0.8333, 0.4272], ["Ga", 0.5, 0.3333, 0.4272], ["Ga", 0.6667, 0.6667, 0.4272], ["Ga", 0.8333, 1.0, 0.4272], ["Ga", 0.6667, 0.1667, 0.4272], ["Ga", 0.8333, 0.5, 0.4272], ["Ga", 0.0, 0.8333, 0.4272], ["Ga", 1.0, 0.3333, 0.4272], ["N", 0.0, 0.5, 0.4137], ["N", 0.1667, 0.8333, 0.4137], ["N", 0.0, 0.0, 0.4137], ["N", 0.1667, 0.3333, 0.4137], ["N", 0.3333, 0.6667, 0.4137], ["N", 0.3333, 0.1667, 0.4137], ["N", 0.5, 0.5, 0.4137], ["N", 0.6667, 0.8333, 0.4137], ["N", 0.5, 0.0, 0.4137], ["N", 0.6667, 0.3333, 0.4137], ["N", 0.8333, 0.6667, 0.4137], ["N", 0.8333, 0.1667, 0.4137], ["Ga", 0.0, 0.5, 0.3725], ["Ga", 0.1667, 0.8333, 0.3725], ["Ga", 0.0, 0.0, 0.3725], ["Ga", 0.1667, 0.3333, 0.3725], ["Ga", 0.3333, 0.6667, 0.3725], ["Ga", 0.3333, 0.1667, 0.3725], ["Ga", 0.5, 0.5, 0.3725], ["Ga", 0.6667, 0.8333, 0.3725], ["Ga", 0.5, 0.0, 0.3725], ["Ga", 0.6667, 0.3333, 0.3725], ["Ga", 0.8333, 0.6667, 0.3725], ["Ga", 0.8333, 0.1667, 0.3725], ["N", 0.1667, 0.6667, 0.359], ["N", 0.3333, 1.0, 0.359], ["N", 0.1667, 0.1667, 0.359], ["N", 0.3333, 0.5, 0.359], ["N", 0.5, 0.8333, 0.359], ["N", 0.5, 0.3333, 0.359], ["N", 0.6667, 0.6667, 0.359], ["N", 0.8333, 1.0, 0.359], ["N", 0.6667, 0.1667, 0.359], ["N", 0.8333, 0.5, 0.359], ["N", 0.0, 0.8333, 0.359], ["N", 1.0, 0.3333, 0.359], ["H", 0.3333, 1.0, 0.3375], ["H", 0.1667, 0.1667, 0.3375], ["H", 0.3333, 0.5, 0.3375], ["H", 0.5, 0.8333, 0.3375], ["H", 0.6667, 0.6667, 0.3375], ["H", 0.6667, 0.1667, 0.3375], ["H", 0.8333, 0.5, 0.3375], ["H", 0.0, 0.8333, 0.3375], ["H", 1.0, 0.3333, 0.3375], ["Ga", 0.9787, 0.4893, 0.9984], ["Ga", 0.172, 0.8333, 0.0008], ["Ga", 0.0104, 0.0047, 0.0016], ["Ga", 0.1659, 0.3337, 0.9969], ["Ga", 0.3212, 0.6577, 0.9974], ["Ga", 0.3405, 0.1688, 0.0025], ["Ga", 0.5048, 0.4991, 0.0012], ["Ga", 0.6619, 0.8355, 0.998], ["Ga", 0.499, 0.0034, 0.0001], ["Ga", 0.689, 0.3378, 0.9982], ["Ga", 0.8375, 0.6754, 0.0019], ["Ga", 0.8352, 0.1691, 0.006], ["N", 0.1552, 0.6558, 0.0121], ["N", 0.3343, 0.0002, 0.0151], ["N", 0.1725, 0.1733, 0.0135], ["N", 0.3335, 0.4966, 0.0127], ["N", 0.4933, 0.8309, 0.0114], ["N", 0.5144, 0.3356, 0.0131], ["N", 0.6682, 0.674, 0.0129], ["N", 0.8347, 0.9992, 0.0116], ["N", 0.67, 0.1673, 0.0149], ["N", 0.8318, 0.5104, 0.0156], ["N", 0.0061, 0.837, 0.0143], ["N", 0.0029, 0.3355, 0.0129], ["Ga", 0.1651, 0.6646, 0.0539], ["Ga", 0.3333, 0.9998, 0.0555], ["Ga", 0.168, 0.1688, 0.0548], ["Ga", 0.333, 0.4995, 0.054], ["Ga", 0.4983, 0.8324, 0.0537], ["Ga", 0.5032, 0.3343, 0.0545], ["Ga", 0.6668, 0.6675, 0.0546], ["Ga", 0.8329, 0.9982, 0.0551], ["Ga", 0.6656, 0.1672, 0.0558], ["Ga", 0.8332, 0.5009, 0.0556], ["Ga", 0.0013, 0.8332, 0.0553], ["Ga", 0.0029, 0.3358, 0.055], ["N", 0.0, 0.5, 0.0682], ["N", 0.1667, 0.8333, 0.0682], ["N", 0.0, 0.0, 0.0682], ["N", 0.1667, 0.3333, 0.0682], ["N", 0.3333, 0.6667, 0.0682], ["N", 0.3333, 0.1667, 0.0682], ["N", 0.5, 0.5, 0.0682], ["N", 0.6667, 0.8333, 0.0682], ["N", 0.5, 0.0, 0.0682], ["N", 0.6667, 0.3333, 0.0682], ["N", 0.8333, 0.6667, 0.0682], ["N", 0.8333, 0.1667, 0.0682], ["Ga", 0.0, 0.5, 0.1095], ["Ga", 0.1667, 0.8333, 0.1095], ["Ga", 0.0, 0.0, 0.1095], ["Ga", 0.1667, 0.3333, 0.1095], ["Ga", 0.3333, 0.6667, 0.1095], ["Ga", 0.3333, 0.1667, 0.1095], ["Ga", 0.5, 0.5, 0.1095], ["Ga", 0.6667, 0.8333, 0.1095], ["Ga", 0.5, 0.0, 0.1095], ["Ga", 0.6667, 0.3333, 0.1095], ["Ga", 0.8333, 0.6667, 0.1095], ["Ga", 0.8333, 0.1667, 0.1095], ["N", 0.1667, 0.6667, 0.123], ["N", 0.3333, 1.0, 0.123], ["N", 0.1667, 0.1667, 0.123], ["N", 0.3333, 0.5, 0.123], ["N", 0.5, 0.8333, 0.123], ["N", 0.5, 0.3333, 0.123], ["N", 0.6667, 0.6667, 0.123], ["N", 0.8333, 1.0, 0.123], ["N", 0.6667, 0.1667, 0.123], ["N", 0.8333, 0.5, 0.123], ["N", 0.0, 0.8333, 0.123], ["N", 1.0, 0.3333, 0.123], ["Ga", 0.1667, 0.6667, 0.1642], ["Ga", 0.3333, 1.0, 0.1642], ["Ga", 0.1667, 0.1667, 0.1642], ["Ga", 0.3333, 0.5, 0.1642], ["Ga", 0.5, 0.8333, 0.1642], ["Ga", 0.5, 0.3333, 0.1642], ["Ga", 0.6667, 0.6667, 0.1642], ["Ga", 0.8333, 1.0, 0.1642], ["Ga", 0.6667, 0.1667, 0.1642], ["Ga", 0.8333, 0.5, 0.1642], ["Ga", 0.0, 0.8333, 0.1642], ["Ga", 1.0, 0.3333, 0.1642], ["N", 0.0, 0.5, 0.1777], ["N", 0.1667, 0.8333, 0.1777], ["N", 0.0, 0.0, 0.1777], ["N", 0.1667, 0.3333, 0.1777], ["N", 0.3333, 0.6667, 0.1777], ["N", 0.3333, 0.1667, 0.1777], ["N", 0.5, 0.5, 0.1777], ["N", 0.6667, 0.8333, 0.1777], ["N", 0.5, 0.0, 0.1777], ["N", 0.6667, 0.3333, 0.1777], ["N", 0.8333, 0.6667, 0.1777], ["N", 0.8333, 0.1667, 0.1777], ["Ga", 0.0, 0.5, 0.219], ["Ga", 0.1667, 0.8333, 0.219], ["Ga", 0.0, 0.0, 0.219], ["Ga", 0.1667, 0.3333, 0.219], ["Ga", 0.3333, 0.6667, 0.219], ["Ga", 0.3333, 0.1667, 0.219], ["Ga", 0.5, 0.5, 0.219], ["Ga", 0.6667, 0.8333, 0.219], ["Ga", 0.5, 0.0, 0.219], ["Ga", 0.6667, 0.3333, 0.219], ["Ga", 0.8333, 0.6667, 0.219], ["Ga", 0.8333, 0.1667, 0.219], ["N", 0.1667, 0.6667, 0.2325], ["N", 0.3333, 1.0, 0.2325], ["N", 0.1667, 0.1667, 0.2325], ["N", 0.3333, 0.5, 0.2325], ["N", 0.5, 0.8333, 0.2325], ["N", 0.5, 0.3333, 0.2325], ["N", 0.6667, 0.6667, 0.2325], ["N", 0.8333, 1.0, 0.2325], ["N", 0.6667, 0.1667, 0.2325], ["N", 0.8333, 0.5, 0.2325], ["N", 0.0, 0.8333, 0.2325], ["N", 1.0, 0.3333, 0.2325], ["H", 0.3333, 1.0, 0.254], ["H", 0.1667, 0.1667, 0.254], ["H", 0.3333, 0.5, 0.254], ["H", 0.5, 0.8333, 0.254], ["H", 0.6667, 0.6667, 0.254], ["H", 0.6667, 0.1667, 0.254], ["H", 0.8333, 0.5, 0.254], ["H", 0.0, 0.8333, 0.254], ["H", 1.0, 0.3333, 0.254], ["Si", 0.1413, 0.8092, 0.7853], ["Si", 0.6535, 0.419, 0.877], ["O", 0.4519, 0.7591, 0.8875], ["O", 0.6114, 0.7035, 0.913], ["Mg", 0.3359, 0.3352, 0.9466], ["Si", 0.1014, 0.3294, 0.6616], ["O", 0.272, 0.799, 0.7983], ["O", 0.9602, 0.3986, 0.8509], ["O", 0.7832, 0.5948, 0.7731], ["Mg", 0.5401, 0.0454, 0.6767], ["O", 0.3598, 0.0312, 0.923], ["Si", 0.8993, 0.5845, 0.7528], ["O", 0.1835, 0.9443, 0.765], ["O", 0.4437, 0.114, 0.8282], ["O", 0.5242, 0.3828, 0.8173], ["O", 0.3567, 0.0279, 0.6736], ["Si", 0.0314, 0.5167, 0.8763], ["Mg", 0.8525, 0.2745, 0.714], ["Si", 0.1342, 0.1639, 0.7095], ["O", 0.015, 0.598, 0.6294], ["O", 0.6625, 0.7752, 0.7249], ["O", 0.2842, 0.2788, 0.7214], ["O", 0.5323, 0.0739, 0.9647], ["Mg", 0.1707, 0.7412, 0.6554], ["Mg", 0.6909, 0.5735, 0.8111], ["O", 0.3354, 0.6482, 0.6303], ["Mg", 0.1273, 0.8142, 0.846], ["Si", 0.9539, 0.8447, 0.9453], ["O", 0.8828, 0.954, 0.7625], ["O", 0.8371, 0.3876, 0.9694], ["O", 0.2508, 0.2441, 0.7832], ["O", 0.9548, 0.9694, 0.6315], ["O", 0.2182, 0.8411, 0.9638], ["Si", 0.5469, 0.2532, 0.8099], ["Si", 0.816, 0.3322, 0.6593], ["Si", 0.5736, 0.7732, 0.8081], ["Si", 0.7044, 0.8668, 0.9255], ["O", 0.3625, 0.1866, 0.964], ["N", 0.7663, 0.1235, 0.7462], ["Si", 0.4675, 0.1489, 0.9457], ["N", 0.3596, 0.4878, 0.9093], ["Si", 0.3485, 0.0312, 0.6404], ["Mg", 0.4313, 0.9221, 0.8229], ["Si", 0.6369, 0.8147, 0.6939], ["Si", 0.3562, 0.7734, 0.7119], ["O", 0.5734, 0.8686, 0.8345], ["O", 0.8132, 0.4772, 0.6683], ["O", 0.097, 0.0036, 0.707], ["O", 0.8508, 0.4237, 0.7437], ["Mg", 0.9851, 0.9186, 0.6728], ["O", 0.8631, 0.8935, 0.9266], ["O", 0.775, 0.3202, 0.6254], ["Mg", 0.0222, 0.2246, 0.8452], ["Si", 0.7888, 0.2832, 0.8474], ["O", 0.7173, 0.7646, 0.8058], ["O", 0.9973, 0.4398, 0.9079], ["Si", 0.9079, 0.1104, 0.7547], ["Si", 0.8571, 0.6526, 0.8761], ["O", 0.5398, 0.8923, 0.702], ["O", 0.9268, 0.7054, 0.7293], ["O", 0.2014, 0.5825, 0.873], ["Si", 0.902, 0.6154, 0.6496], ["O", 0.5965, 0.2988, 0.9356], ["O", 0.5033, 0.575, 0.8601], ["O", 0.3007, 0.6163, 0.9599], ["N", 0.2856, 0.7036, 0.681], ["O", 0.1503, 0.3152, 0.6296], ["Mg", 0.7909, 0.3569, 0.9178], ["Mg", 0.3245, 0.32, 0.647], ["O", 0.2459, 0.7653, 0.912], ["O", 0.9696, 0.0254, 0.8345], ["O", 0.0725, 0.8565, 0.9236], ["O", 0.2561, 0.2196, 0.9135], ["Mg", 0.1265, 0.8634, 0.7265], ["N", 0.7559, 0.5394, 0.9029], ["O", 0.7347, 0.5464, 0.8517], ["Mg", 0.3016, 0.4616, 0.7316], ["N", 0.7025, 0.2977, 0.8749], ["O", 0.0412, 0.8176, 0.8097], ["O", 0.5123, 0.4999, 0.962], ["O", 0.3154, 0.8549, 0.8577], ["O", 0.334, 0.1634, 0.6286], ["O", 0.5182, 0.675, 0.6744], ["O", 0.1175, 0.1991, 0.6758], ["Mg", 0.3252, 0.1462, 0.7649], ["O", 0.9921, 0.2099, 0.7813], ["O", 0.2645, 0.2918, 0.8601], ["Si", 0.4798, 0.6273, 0.889], ["Mg", 0.6735, 0.5164, 0.9405], ["Si", 0.352, 0.6224, 0.6631], ["Mg", 0.0612, 0.1135, 0.9244], ["Mg", 0.1725, 0.4797, 0.9311], ["O", 0.0349, 0.9897, 0.9636], ["O", 0.7081, 0.2168, 0.6818], ["O", 0.0113, 0.1791, 0.7261], ["O", 0.4914, 0.0329, 0.6296], ["O", 0.4826, 0.334, 0.8826], ["O", 0.5292, 0.2126, 0.7764], ["N", 0.7833, 0.9012, 0.6749], ["Si", 0.3023, 0.7472, 0.8813], ["Mg", 0.9221, 0.9092, 0.802], ["O", 0.9945, 0.0908, 0.8856], ["O", 0.2153, 0.8874, 0.6279], ["O", 0.4846, 0.4773, 0.63], ["O", 0.166, 0.3665, 0.8195], ["O", 0.852, 0.6968, 0.9614], ["Si", 0.8035, 0.958, 0.641], ["Mg", 0.371, 0.4472, 0.8301], ["O", 0.8824, 0.8114, 0.871], ["O", 0.7176, 0.2951, 0.8156], ["O", 0.2687, 0.4537, 0.6722], ["O", 0.5367, 0.8453, 0.7815], ["Mg", 0.7292, 0.2592, 0.7687], ["Mg", 0.6234, 0.9181, 0.7464], ["Si", 0.2283, 0.8767, 0.9309], ["O", 0.1527, 0.9859, 0.8635], ["O", 0.4397, 0.6157, 0.8058], ["Mg", 0.4712, 0.6384, 0.9455], ["O", 0.8036, 0.1464, 0.8459], ["O", 0.3694, 0.6665, 0.7334], ["O", 0.2131, 0.4541, 0.7663], ["O", 0.6391, 0.8303, 0.9582], ["Mg", 0.6325, 0.6501, 0.6439], ["O", 0.0025, 0.7512, 0.6683], ["O", 0.6999, 0.9814, 0.907], ["Mg", 0.6933, 0.9756, 0.866], ["Si", 0.1604, 0.3199, 0.7873], ["Si", 0.3363, 0.3427, 0.8905], ["O", 0.0548, 0.6583, 0.7683], ["Mg", 0.3334, 0.1486, 0.8569], ["O", 0.6715, 0.824, 0.6252], ["Mg", 0.7979, 0.7582, 0.7479], ["Si", 0.0027, 0.9795, 0.8647], ["N", 0.9714, 0.3512, 0.6708], ["O", 0.8063, 0.0987, 0.6314], ["Mg", 0.3266, 0.6602, 0.7776], ["N", 0.0045, 0.6507, 0.8707], ["O", 0.1507, 0.3133, 0.9576], ["O", 0.7982, 0.6446, 0.6298], ["O", 0.3047, 0.8689, 0.7254]]}, "structure_after_r2scan": {"lattice_angstrom": [[9.567, 5.524, 0.0], [-9.567, 5.524, 0.0], [0.0, 0.0, 47.44]], "sites_fractional": [["Ga", 0.9965, 0.5069, 0.5937], ["Ga", 0.1691, 0.8348, 0.5903], ["Ga", 0.9948, 0.9962, 0.5931], ["Ga", 0.1584, 0.3305, 0.5912], ["Ga", 0.3337, 0.6621, 0.592], ["Ga", 0.3333, 0.1665, 0.5893], ["Ga", 0.4951, 0.4915, 0.5915], ["Ga", 0.6643, 0.8324, 0.587], ["Ga", 0.4992, 0.0009, 0.5912], ["Ga", 0.6776, 0.3286, 0.5927], ["Ga", 0.8271, 0.6638, 0.5902], ["Ga", 0.8263, 0.1641, 0.5949], ["N", 0.1685, 0.6664, 0.5785], ["N", 0.3335, 0.001, 0.5764], ["N", 0.1626, 0.1636, 0.5786], ["N", 0.329, 0.494, 0.5779], ["N", 0.495, 0.832, 0.5779], ["N", 0.5067, 0.33, 0.5787], ["N", 0.6604, 0.6607, 0.5769], ["N", 0.8348, 0.0017, 0.5771], ["N", 0.6655, 0.1611, 0.5773], ["N", 0.832, 0.5007, 0.5776], ["N", 0.9982, 0.8313, 0.5789], ["N", 0.9929, 0.3353, 0.5802], ["Ga", 0.1668, 0.6661, 0.5372], ["Ga", 0.3339, 0.0002, 0.5361], ["Ga", 0.1654, 0.1659, 0.537], ["Ga", 0.3328, 0.4994, 0.5369], ["Ga", 0.4983, 0.8334, 0.5366], ["Ga", 0.5022, 0.3333, 0.5372], ["Ga", 0.6658, 0.6651, 0.5362], ["Ga", 0.8348, 0.0019, 0.5367], ["Ga", 0.667, 0.1659, 0.5368], ["Ga", 0.8333, 0.4997, 0.5368], ["Ga", 0.9998, 0.8337, 0.5372], ["Ga", 0.9978, 0.3334, 0.538], ["N", 0.0, 0.5, 0.5232], ["N", 0.1667, 0.8333, 0.5232], ["N", 0.0, 0.0, 0.5232], ["N", 0.1667, 0.3333, 0.5232], ["N", 0.3333, 0.6667, 0.5232], ["N", 0.3333, 0.1667, 0.5232], ["N", 0.5, 0.5, 0.5232], ["N", 0.6667, 0.8333, 0.5232], ["N", 0.5, 0.0, 0.5232], ["N", 0.6667, 0.3333, 0.5232], ["N", 0.8333, 0.6667, 0.5232], ["N", 0.8333, 0.1667, 0.5232], ["Ga", 0.0, 0.5, 0.4819], ["Ga", 0.1667, 0.8333, 0.4819], ["Ga", 0.0, 0.0, 0.4819], ["Ga", 0.1667, 0.3333, 0.4819], ["Ga", 0.3333, 0.6667, 0.4819], ["Ga", 0.3333, 0.1667, 0.4819], ["Ga", 0.5, 0.5, 0.4819], ["Ga", 0.6667, 0.8333, 0.4819], ["Ga", 0.5, 0.0, 0.4819], ["Ga", 0.6667, 0.3333, 0.4819], ["Ga", 0.8333, 0.6667, 0.4819], ["Ga", 0.8333, 0.1667, 0.4819], ["N", 0.1667, 0.6667, 0.4685], ["N", 0.3333, 1.0, 0.4685], ["N", 0.1667, 0.1667, 0.4685], ["N", 0.3333, 0.5, 0.4685], ["N", 0.5, 0.8333, 0.4685], ["N", 0.5, 0.3333, 0.4685], ["N", 0.6667, 0.6667, 0.4685], ["N", 0.8333, 1.0, 0.4685], ["N", 0.6667, 0.1667, 0.4685], ["N", 0.8333, 0.5, 0.4685], ["N", 0.0, 0.8333, 0.4685], ["N", 1.0, 0.3333, 0.4685], ["Ga", 0.1667, 0.6667, 0.4272], ["Ga", 0.3333, 1.0, 0.4272], ["Ga", 0.1667, 0.1667, 0.4272], ["Ga", 0.3333, 0.5, 0.4272], ["Ga", 0.5, 0.8333, 0.4272], ["Ga", 0.5, 0.3333, 0.4272], ["Ga", 0.6667, 0.6667, 0.4272], ["Ga", 0.8333, 1.0, 0.4272], ["Ga", 0.6667, 0.1667, 0.4272], ["Ga", 0.8333, 0.5, 0.4272], ["Ga", 0.0, 0.8333, 0.4272], ["Ga", 1.0, 0.3333, 0.4272], ["N", 0.0, 0.5, 0.4137], ["N", 0.1667, 0.8333, 0.4137], ["N", 0.0, 0.0, 0.4137], ["N", 0.1667, 0.3333, 0.4137], ["N", 0.3333, 0.6667, 0.4137], ["N", 0.3333, 0.1667, 0.4137], ["N", 0.5, 0.5, 0.4137], ["N", 0.6667, 0.8333, 0.4137], ["N", 0.5, 0.0, 0.4137], ["N", 0.6667, 0.3333, 0.4137], ["N", 0.8333, 0.6667, 0.4137], ["N", 0.8333, 0.1667, 0.4137], ["Ga", 0.0, 0.5, 0.3725], ["Ga", 0.1667, 0.8333, 0.3725], ["Ga", 0.0, 0.0, 0.3725], ["Ga", 0.1667, 0.3333, 0.3725], ["Ga", 0.3333, 0.6667, 0.3725], ["Ga", 0.3333, 0.1667, 0.3725], ["Ga", 0.5, 0.5, 0.3725], ["Ga", 0.6667, 0.8333, 0.3725], ["Ga", 0.5, 0.0, 0.3725], ["Ga", 0.6667, 0.3333, 0.3725], ["Ga", 0.8333, 0.6667, 0.3725], ["Ga", 0.8333, 0.1667, 0.3725], ["N", 0.1667, 0.6667, 0.359], ["N", 0.3333, 1.0, 0.359], ["N", 0.1667, 0.1667, 0.359], ["N", 0.3333, 0.5, 0.359], ["N", 0.5, 0.8333, 0.359], ["N", 0.5, 0.3333, 0.359], ["N", 0.6667, 0.6667, 0.359], ["N", 0.8333, 1.0, 0.359], ["N", 0.6667, 0.1667, 0.359], ["N", 0.8333, 0.5, 0.359], ["N", 0.0, 0.8333, 0.359], ["N", 1.0, 0.3333, 0.359], ["H", 0.3333, 1.0, 0.3375], ["H", 0.1667, 0.1667, 0.3375], ["H", 0.3333, 0.5, 0.3375], ["H", 0.5, 0.8333, 0.3375], ["H", 0.6667, 0.6667, 0.3375], ["H", 0.6667, 0.1667, 0.3375], ["H", 0.8333, 0.5, 0.3375], ["H", 0.0, 0.8333, 0.3375], ["H", 1.0, 0.3333, 0.3375], ["Ga", 0.9846, 0.4855, 0.0007], ["Ga", 0.1708, 0.8342, 0.0006], ["Ga", 0.0072, 0.0064, 0.0011], ["Ga", 0.1664, 0.3331, 0.9973], ["Ga", 0.3213, 0.6579, 0.9975], ["Ga", 0.3399, 0.1682, 0.0022], ["Ga", 0.506, 0.5014, 0.0008], ["Ga", 0.6637, 0.8398, 0.9973], ["Ga", 0.4987, 0.0031, 0.0006], ["Ga", 0.683, 0.3303, 0.0], ["Ga", 0.8379, 0.6762, 0.0013], ["Ga", 0.8359, 0.1871, 0.0001], ["N", 0.1568, 0.6584, 0.0125], ["N", 0.3333, 1.0, 0.015], ["N", 0.1728, 0.172, 0.0135], ["N", 0.3351, 0.4973, 0.0128], ["N", 0.4932, 0.8303, 0.0114], ["N", 0.5132, 0.3368, 0.0132], ["N", 0.6698, 0.6763, 0.0126], ["N", 0.8345, 0.0087, 0.01], ["N", 0.666, 0.1627, 0.0161], ["N", 0.8322, 0.5089, 0.0143], ["N", 0.005, 0.8382, 0.0141], ["N", 0.0093, 0.3352, 0.0149], ["Ga", 0.1655, 0.6651, 0.054], ["Ga", 0.3336, 1.0, 0.0553], ["Ga", 0.1677, 0.1686, 0.0546], ["Ga", 0.3325, 0.4991, 0.0538], ["Ga", 0.4985, 0.8325, 0.0535], ["Ga", 0.5028, 0.3343, 0.0545], ["Ga", 0.6669, 0.6683, 0.0543], ["Ga", 0.8326, 0.0014, 0.0535], ["Ga", 0.6664, 0.1662, 0.0559], ["Ga", 0.833, 0.5011, 0.0552], ["Ga", 0.0012, 0.8338, 0.055], ["Ga", 0.002, 0.3335, 0.0553], ["N", 0.0, 0.5, 0.0682], ["N", 0.1667, 0.8333, 0.0682], ["N", 0.0, 0.0, 0.0682], ["N", 0.1667, 0.3333, 0.0682], ["N", 0.3333, 0.6667, 0.0682], ["N", 0.3333, 0.1667, 0.0682], ["N", 0.5, 0.5, 0.0682], ["N", 0.6667, 0.8333, 0.0682], ["N", 0.5, 0.0, 0.0682], ["N", 0.6667, 0.3333, 0.0682], ["N", 0.8333, 0.6667, 0.0682], ["N", 0.8333, 0.1667, 0.0682], ["Ga", 0.0, 0.5, 0.1095], ["Ga", 0.1667, 0.8333, 0.1095], ["Ga", 0.0, 0.0, 0.1095], ["Ga", 0.1667, 0.3333, 0.1095], ["Ga", 0.3333, 0.6667, 0.1095], ["Ga", 0.3333, 0.1667, 0.1095], ["Ga", 0.5, 0.5, 0.1095], ["Ga", 0.6667, 0.8333, 0.1095], ["Ga", 0.5, 0.0, 0.1095], ["Ga", 0.6667, 0.3333, 0.1095], ["Ga", 0.8333, 0.6667, 0.1095], ["Ga", 0.8333, 0.1667, 0.1095], ["N", 0.1667, 0.6667, 0.123], ["N", 0.3333, 1.0, 0.123], ["N", 0.1667, 0.1667, 0.123], ["N", 0.3333, 0.5, 0.123], ["N", 0.5, 0.8333, 0.123], ["N", 0.5, 0.3333, 0.123], ["N", 0.6667, 0.6667, 0.123], ["N", 0.8333, 1.0, 0.123], ["N", 0.6667, 0.1667, 0.123], ["N", 0.8333, 0.5, 0.123], ["N", 0.0, 0.8333, 0.123], ["N", 1.0, 0.3333, 0.123], ["Ga", 0.1667, 0.6667, 0.1642], ["Ga", 0.3333, 1.0, 0.1642], ["Ga", 0.1667, 0.1667, 0.1642], ["Ga", 0.3333, 0.5, 0.1642], ["Ga", 0.5, 0.8333, 0.1642], ["Ga", 0.5, 0.3333, 0.1642], ["Ga", 0.6667, 0.6667, 0.1642], ["Ga", 0.8333, 1.0, 0.1642], ["Ga", 0.6667, 0.1667, 0.1642], ["Ga", 0.8333, 0.5, 0.1642], ["Ga", 0.0, 0.8333, 0.1642], ["Ga", 1.0, 0.3333, 0.1642], ["N", 0.0, 0.5, 0.1777], ["N", 0.1667, 0.8333, 0.1777], ["N", 0.0, 0.0, 0.1777], ["N", 0.1667, 0.3333, 0.1777], ["N", 0.3333, 0.6667, 0.1777], ["N", 0.3333, 0.1667, 0.1777], ["N", 0.5, 0.5, 0.1777], ["N", 0.6667, 0.8333, 0.1777], ["N", 0.5, 0.0, 0.1777], ["N", 0.6667, 0.3333, 0.1777], ["N", 0.8333, 0.6667, 0.1777], ["N", 0.8333, 0.1667, 0.1777], ["Ga", 0.0, 0.5, 0.219], ["Ga", 0.1667, 0.8333, 0.219], ["Ga", 0.0, 0.0, 0.219], ["Ga", 0.1667, 0.3333, 0.219], ["Ga", 0.3333, 0.6667, 0.219], ["Ga", 0.3333, 0.1667, 0.219], ["Ga", 0.5, 0.5, 0.219], ["Ga", 0.6667, 0.8333, 0.219], ["Ga", 0.5, 0.0, 0.219], ["Ga", 0.6667, 0.3333, 0.219], ["Ga", 0.8333, 0.6667, 0.219], ["Ga", 0.8333, 0.1667, 0.219], ["N", 0.1667, 0.6667, 0.2325], ["N", 0.3333, 1.0, 0.2325], ["N", 0.1667, 0.1667, 0.2325], ["N", 0.3333, 0.5, 0.2325], ["N", 0.5, 0.8333, 0.2325], ["N", 0.5, 0.3333, 0.2325], ["N", 0.6667, 0.6667, 0.2325], ["N", 0.8333, 1.0, 0.2325], ["N", 0.6667, 0.1667, 0.2325], ["N", 0.8333, 0.5, 0.2325], ["N", 0.0, 0.8333, 0.2325], ["N", 1.0, 0.3333, 0.2325], ["H", 0.3333, 1.0, 0.254], ["H", 0.1667, 0.1667, 0.254], ["H", 0.3333, 0.5, 0.254], ["H", 0.5, 0.8333, 0.254], ["H", 0.6667, 0.6667, 0.254], ["H", 0.6667, 0.1667, 0.254], ["H", 0.8333, 0.5, 0.254], ["H", 0.0, 0.8333, 0.254], ["H", 1.0, 0.3333, 0.254], ["Si", 0.1299, 0.8293, 0.7856], ["Si", 0.649, 0.4281, 0.8753], ["O", 0.4479, 0.7632, 0.8873], ["O", 0.6046, 0.7015, 0.9124], ["Mg", 0.3337, 0.3366, 0.9466], ["Si", 0.1, 0.3271, 0.6619], ["O", 0.2505, 0.8152, 0.8025], ["O", 0.9512, 0.403, 0.8496], ["O", 0.7791, 0.5995, 0.7728], ["Mg", 0.5332, 0.0388, 0.6797], ["O", 0.3618, 0.033, 0.9232], ["Si", 0.8974, 0.5933, 0.7526], ["O", 0.1833, 0.9648, 0.7648], ["O", 0.4372, 0.1233, 0.8272], ["O", 0.5197, 0.3917, 0.8168], ["O", 0.3507, 0.0192, 0.6742], ["Si", 0.029, 0.5249, 0.8741], ["Mg", 0.8519, 0.2852, 0.7139], ["Si", 0.134, 0.1582, 0.7102], ["O", 0.0139, 0.5955, 0.6293], ["O", 0.6574, 0.7713, 0.7253], ["O", 0.2849, 0.2623, 0.7238], ["O", 0.5319, 0.0748, 0.9652], ["Mg", 0.169, 0.7415, 0.6567], ["Mg", 0.6871, 0.5808, 0.8103], ["O", 0.3353, 0.6524, 0.6306], ["Mg", 0.1281, 0.8213, 0.843], ["Si", 0.953, 0.8448, 0.9447], ["O", 0.8627, 0.9525, 0.7625], ["O", 0.8405, 0.3388, 0.9753], ["O", 0.2711, 0.3095, 0.7781], ["O", 0.9508, 0.9657, 0.6321], ["O", 0.2167, 0.8422, 0.9638], ["Si", 0.5399, 0.2613, 0.8088], ["Si", 0.8125, 0.3257, 0.6591], ["Si", 0.5526, 0.7737, 0.8072], ["Si", 0.6998, 0.8647, 0.9249], ["O", 0.3654, 0.1903, 0.9639], ["N", 0.7675, 0.1338, 0.7459], ["Si", 0.4705, 0.1515, 0.9458], ["N", 0.351, 0.4907, 0.9088], ["Si", 0.3467, 0.0282, 0.641], ["Mg", 0.4251, 0.934, 0.8232], ["Si", 0.6308, 0.8108, 0.6946], ["Si", 0.3487, 0.7553, 0.714], ["O", 0.5599, 0.8712, 0.8339], ["O", 0.8093, 0.471, 0.6679], ["O", 0.0938, 0.9977, 0.7065], ["O", 0.8506, 0.4334, 0.7436], ["Mg", 0.9748, 0.9082, 0.6738], ["O", 0.8569, 0.8889, 0.9269], ["O", 0.7758, 0.3171, 0.6249], ["Mg", 0.0092, 0.2241, 0.8464], ["Si", 0.7801, 0.2872, 0.8457], ["O", 0.6953, 0.7633, 0.8048], ["O", 0.9935, 0.4455, 0.9058], ["Si", 0.9043, 0.1142, 0.7547], ["Si", 0.8565, 0.6596, 0.8752], ["O", 0.5326, 0.885, 0.7036], ["O", 0.9223, 0.7107, 0.7285], ["O", 0.1993, 0.5918, 0.8708], ["Si", 0.8993, 0.6098, 0.6495], ["O", 0.6031, 0.3024, 0.9363], ["O", 0.4954, 0.5786, 0.8592], ["O", 0.2932, 0.6118, 0.9603], ["N", 0.282, 0.6991, 0.682], ["O", 0.1421, 0.3041, 0.6296], ["Mg", 0.783, 0.3576, 0.9123], ["Mg", 0.3227, 0.3186, 0.6478], ["O", 0.2434, 0.7643, 0.9124], ["O", 0.9505, 0.0254, 0.8363], ["O", 0.073, 0.859, 0.9233], ["O", 0.2575, 0.2228, 0.9135], ["Mg", 0.1282, 0.8629, 0.7274], ["N", 0.7563, 0.5425, 0.9015], ["O", 0.7318, 0.5568, 0.8507], ["Mg", 0.2991, 0.4418, 0.7431], ["N", 0.6895, 0.301, 0.8723], ["O", 0.0217, 0.8314, 0.8085], ["O", 0.5099, 0.5021, 0.9615], ["O", 0.316, 0.8709, 0.8592], ["O", 0.3328, 0.1614, 0.6294], ["O", 0.5154, 0.6738, 0.6743], ["O", 0.1226, 0.2023, 0.6771], ["Mg", 0.3201, 0.175, 0.762], ["O", 0.9901, 0.1993, 0.7828], ["O", 0.2623, 0.2928, 0.8599], ["Si", 0.4721, 0.6294, 0.8882], ["Mg", 0.6687, 0.5227, 0.9383], ["Si", 0.3492, 0.6214, 0.6633], ["Mg", 0.0637, 0.1208, 0.9256], ["Mg", 0.1668, 0.4822, 0.9299], ["O", 0.0335, 0.9896, 0.9632], ["O", 0.7013, 0.2129, 0.6814], ["O", 0.0163, 0.1772, 0.7276], ["O", 0.4891, 0.0323, 0.6296], ["O", 0.4818, 0.3452, 0.8834], ["O", 0.5209, 0.2256, 0.7751], ["N", 0.7778, 0.8985, 0.6754], ["Si", 0.2994, 0.7544, 0.8809], ["Mg", 0.898, 0.9158, 0.8029], ["O", 0.9947, 0.0956, 0.8871], ["O", 0.2135, 0.885, 0.6282], ["O", 0.4822, 0.475, 0.6299], ["O", 0.1534, 0.365, 0.8213], ["O", 0.8535, 0.6953, 0.961], ["Si", 0.7996, 0.9546, 0.6416], ["Mg", 0.362, 0.4506, 0.8294], ["O", 0.8764, 0.8165, 0.8724], ["O", 0.7101, 0.2986, 0.8139], ["O", 0.2676, 0.4523, 0.6703], ["O", 0.5184, 0.8511, 0.7809], ["Mg", 0.7228, 0.2674, 0.7678], ["Mg", 0.6277, 0.9226, 0.7474], ["Si", 0.2282, 0.8785, 0.9309], ["O", 0.1451, 0.9884, 0.862], ["O", 0.4147, 0.619, 0.8051], ["Mg", 0.464, 0.6386, 0.9448], ["O", 0.793, 0.1493, 0.8459], ["O", 0.3641, 0.6462, 0.7342], ["O", 0.168, 0.4661, 0.7683], ["O", 0.6337, 0.8289, 0.9577], ["Mg", 0.63, 0.6466, 0.6446], ["O", 0.997, 0.7452, 0.6683], ["O", 0.6967, 0.9799, 0.9064], ["Mg", 0.6836, 0.9746, 0.8651], ["Si", 0.1446, 0.3376, 0.7883], ["Si", 0.3322, 0.3464, 0.8903], ["O", 0.054, 0.6785, 0.768], ["Mg", 0.3299, 0.148, 0.858], ["O", 0.67, 0.8198, 0.6253], ["Mg", 0.7937, 0.7604, 0.7479], ["Si", 0.9965, 0.9826, 0.8654], ["N", 0.9673, 0.3453, 0.671], ["O", 0.8013, 0.094, 0.6313], ["Mg", 0.3022, 0.6713, 0.7768], ["N", 0.004, 0.6599, 0.8687], ["O", 0.1462, 0.3096, 0.9579], ["O", 0.7945, 0.6387, 0.6297], ["O", 0.2951, 0.8456, 0.7295]]}, "definitions": "The barrier for holes is the channel's valence edge less the insulator's, and that for electrons is the insulator's conduction edge less the channel's. By our own rule, the glass's valence edge passes over one filled level for every 20 anions, which in oxides usually puts it 0.2 to 0.7 eV under the highest, and with nitrogen can put it further. Its conduction edge passes over up to as many empty levels that are spread over fewer than ten atoms.", "run_times": ["r²SCAN and HSE06 on the channel's crystal (4 atoms): 11 s on 16 vCPUs (Intel Xeon).", "melt, quench and vibrations of the glass with PET-MAD, 6 runs (126 atoms): 2,773 to 2,915 s each on 4 vCPUs (AMD EPYC).", "r²SCAN relaxation of the glass in the DFT code, 6 runs (126 atoms): 111 to 414 s each on 16 vCPUs (AMD EPYC).", "levels of the glass in the DFT code, once with HSE06 and twice with dielectric-dependent PBE0, 6 runs (126 atoms): 285 to 457 s each on 16 vCPUs (AMD EPYC).", "melt and quench of the insulator on the channel with PET-MAD, 10 runs (308 atoms): 1,350 to 2,013 s each on 16 vCPUs (AMD EPYC).", "r²SCAN relaxation of the stack in the DFT code, 10 runs (398 atoms): 383 to 1,468 s each on 16 vCPUs (Intel Xeon)."]}